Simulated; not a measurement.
{"formula": "NaCa2Si3O8(OH)", "space_group": "P-1", "property": "point defect", "of": {"defect": "N on O's site", "site": ["O", "2i", 0.2256, 0.5895, 0.6022]}, "method": {"name": "DD-RSH-CAM supercell at one k-point, with the atoms held where r²SCAN left them after a search in PBEsol, and corrected for its size, with a higher spin's energy counted from its closed shell's by a second code", "program": "VASP 6.6.1, with our DFT code for the band gap and the permittivities, our DFT code for the energy of a higher spin against its closed shell, and pydefect 0.10.1 for the correction", "known_error": "Four deep acceptors' levels were 0.4 to 1.2 eV deeper than measured. None of those checks against measurement had a state whose energy was counted from its closed shell's by a second code, as one is here."}, "notes": ["The remaining notes are on the crystal's structure and ground state.", "The gap in r²SCAN is typically 20 to 30% too narrow, by our tests."], "caution": "Some of these results are doubtful; see the notes after them.", "structure": {"cell": {"a": 7.027, "b": 7.033, "c": 7.971, "alpha": 102.44, "beta": 95.27, "gamma": 90.71}, "sites": [["Na", "2i", 0.1579, 0.2444, 0.4459], ["Ca", "2i", 0.3572, 0.9049, 0.1441], ["Ca", "2i", 0.3588, 0.4159, 0.1528], ["H", "2i", 0.032, 0.1354, 0.1639], ["Si", "2i", 0.1536, 0.5466, 0.784], ["Si", "2i", 0.1637, 0.0989, 0.7797], ["Si", "2i", 0.3552, 0.7645, 0.5486], ["O", "2i", 0.0405, 0.9946, 0.1858], ["O", "2i", 0.0431, 0.3464, 0.1808], ["O", "2i", 0.1137, 0.3085, 0.7346], ["O", "2i", 0.2256, 0.5895, 0.6022], ["O", "2i", 0.2263, 0.9644, 0.5986], ["O", "2i", 0.3224, 0.6038, 0.9388], ["O", "2i", 0.3267, 0.1125, 0.936], ["O", "2i", 0.3746, 0.7132, 0.3458], ["O", "2i", 0.4461, 0.2028, 0.3296]], "relaxed_in": "r²SCAN", "starting_structure": "a measured one from the Crystallography Open Database"}, "values": {"host_band_gap_eV": 9.27, "stable_charges": [1, 0, -1], "transition_levels": [{"charges": "+1/0", "above_valence_band_eV": null, "below_conduction_band_eV": null}, {"charges": "0/-1", "above_valence_band_eV": 4.8, "below_conduction_band_eV": 4.47}]}, "ground_state": {"method": "r²SCAN", "program": "our DFT code", "energy_above_hull_meV_per_atom": 0, "magnetic_order": "none"}, "notes_on_the_results": {"notes": ["Charges from +1 to −1 were calculated, in a supercell of 96 atoms whose images lie 10.0 Å apart. There, at one mean-value k-point, away from Γ, VASP relaxed eleven defect structures with PBEsol, and then, with r²SCAN, the best at each charge that the defect held. A relaxation stops, often at its first step in the second functional, once it is predicted to gain under 4 meV more in the first or 8 meV in the second, and that gain is counted. One that runs out of steps may have up to 50 meV left. The size correction (after Kumagai and Oba) uses a static permittivity of 5.9 to 8.0 by axis. Of three sites it is on the one that is lowest at a charge of −1, by 0.11 and 1.15 eV in PBEsol. Its other charges were started only there, and on another site its levels may differ. Of the nine sites that O has, only three were calculated.", "VASP then ran DD-RSH-CAM on three of the defect's structures and on the perfect cell, with the atoms held. Those are the states that were stable in r²SCAN or might become so, and the hybrid hasn't tested any other charge. The valence-band top is the perfect cell's highest level, moved by r²SCAN's step from its k-point to the true top, and the gap of 9.3 eV is DD-RSH-CAM's by our DFT code. DD-RSH-CAM's share of exact exchange falls from 100% at short range to 38% at long range, which is the inverse of the crystal's electronic permittivity, and is half way between at 0.3 Å.", "As the Fermi level rises through the gap, the defect's charge goes from +1 to 0, then −1. (0/−1) lies 4.80 eV above the valence-band top and 4.47 eV below the conduction-band bottom.", "At a charge of −1, it has 2 Si at 1.67 Å and 1 Na at 2.39 Å, where O had 2 Si at 1.67 Å and 1 Na at 2.50 Å. At a charge of 0, with one unpaired electron and 80% of the atoms' spin on one N, it has 2 Si at 1.73 Å and 1 Na at 2.48 Å, where O had 2 Si at 1.67 Å and 1 Na at 2.50 Å. At a charge of +1, with two unpaired electrons and 76% of the atoms' spin on one N, it has 2 Si at 1.79 Å, where O had 2 Si at 1.67 Å and 1 Na at 2.50 Å (of which 1 Na is now 2.82 Å away).", "Where a closed shell's last filled and first empty orbitals lay close in energy and were at least partly localised, our DFT code relaxed it in r²SCAN both without spin and as a triplet. For the charge of +1, where they lay 0.15 eV apart, the triplet was then relaxed in VASP too, and there it lies 0.72 eV lower than the closed shell, and so takes its place. Our DFT code then ran DD-RSH-CAM on both spins, each held at its own structure in r²SCAN. The higher spin's energy is VASP's for the closed shell plus our DFT code's difference, and its atoms' spins are our DFT code's, by Hirshfeld's partition. In DD-RSH-CAM the triplet at +1 is 1.70 eV lower than the closed shell, and takes its place. No state with opposed spins and no net moment was sought.", "At a charge of +1, DD-RSH-CAM leaves a force of 1.5 eV/Å, net of any in the perfect cell, on an atom, so that state might gain up to some tenths of an eV by relaxing.", "Each charge's spin was chosen at a k-point that splits degenerate levels, and in PBEsol unless another came close there or a triplet was run as above, so a higher one may be the true one. Only the nearest neighbours are listed, so longer bonds may be left out.", "In the study in r²SCAN, the last hole at a charge of +1 is bound hardly more deeply, if at all, than one that traps itself in the perfect crystal, which gains 1.15 eV with its self-interaction avoided. So it may belong or pass to the host, and that charge may not be stable. In our tests on nine oxides of Zn, Cd or main-group metals, DD-RSH-CAM's gap was always wider than the measured one, by 0.7 eV on average. So this gap may be too wide, and levels may lie nearer one edge or both than is given.", "With two or more holes, this defect may have a lower structure than the search found, since the atoms around it can then bond or move in more ways than were tried. So the values that this is likeliest to change aren't given, and the others are for the structures that were found."]}, "run_times": {"this_property": ["Our DFT code, r²SCAN DFPT permittivity and Born charges with their ground state (32 atoms, 24 k-points, further k-points of its own for the field's response): 27 s on 16 vCPUs (AMD EPYC).", "Our DFT code, RPA@r²SCAN dielectric matrix at one q-point with its ground state (32 atoms, 2 k-points, 1,597 empty bands, 150 eV screening cutoff): 48 s on 16 vCPUs (AMD EPYC).", "Our DFT code, DD-RSH-CAM single point (32 atoms, 18 k-points): 2.2 min on 16 vCPUs (AMD EPYC).", "Our DFT code, DD-RSH-CAM's screened stand-in single point with band energies (32 atoms, 18 k-points, bands at 3 k-points): 2.8 min on 16 vCPUs (AMD EPYC).", "Our DFT code, r²SCAN single point (32 atoms, 24 k-points): 13 s on 4 vCPUs (Intel Xeon 6975P-C).", "Our DFT code, HSE06 single point with band energies (32 atoms, 18 k-points, bands at 3 k-points): 2.7 min on 16 vCPUs (AMD EPYC).", "Our DFT code, r²SCAN single point with band energies (32 atoms, 48 k-points, bands at 4 k-points): 10 s on 16 vCPUs (AMD EPYC).", "Our DFT code, r²SCAN DFPT Γ-point phonons, permittivity and Born charges with their ground state (32 atoms, 24 k-points, further k-points of its own for the field's response): 69 s on 16 vCPUs (AMD EPYC).", "pydefect, finite-size charge corrections, 15 runs: 2 to 4 s each on 4 vCPUs (AMD EPYC), summing to 41 s.", "Our DFT code, r²SCAN relaxation of a supercell's atoms, to compare its spins, 2 runs (96 atoms, 1 k-point): 97 s (3 steps) and 5.0 min (spin-polarised, 6 steps) on 4 vCPUs (Intel Xeon).", "Our DFT code, DD-RSH-CAM single point of a supercell, to compare its spins, 2 runs (96 atoms, 1 k-point): 10 min (spin-polarised) and 12 min on 4 vCPUs (Intel Xeon).", "Its runs, timed or not, include those on the perfect crystal, and the semilocal search for the defect's structures."]}}